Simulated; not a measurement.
{"formula": "Ag5BiS4", "space_group": "Pmmn", "property": "elastic stiffness", "method": {"name": "r²SCAN, from the stresses under strains of about 1% with the atoms relaxed, at 0 K", "program": "dft", "known_error": "In our tests of r²SCAN on semiconductors and insulators without moments, the bulk modulus was typically 6% from the measured one (167 crystals), and the shear modulus 4%, mostly too high (57). The strained cells have tetrahedra with Blöchl's correction."}, "notes": ["The constants are the independent ones, in Voigt's notation, with x along a and y in the plane of a and b.", "The first three moduli are a polycrystal's, as Hill's means of Reuss's and Voigt's bounds, and they give the sound speeds and the Debye temperature. The hydrostatic bulk modulus is a single crystal's, in the limit of zero pressure. The minimum conductivity is Cahill's estimate of what vibrations alone would carry in the same solid fully disordered, at high temperature, and isn't the crystal's.", "An elastically stable crystal can still have unstable vibrations.", "The values leave out spin–orbit coupling.", "The remaining notes are on the crystal's structure and ground state.", "The ground state's band edges weren't searched for again with spin–orbit coupling, so its gap with that may be too wide. The ground state's two gaps alone don't show whether spin–orbit coupling has inverted the bands.", "r²SCAN puts Cu's and Ag's filled d levels too high, so such a compound's gap is typically 0.6 to 1.1 eV too narrow, and can close."], "caution": "The crystal's structure or ground state is in some doubt; see the notes after the results.", "values": {"bulk_modulus_GPa": 34.5, "shear_modulus_GPa": 10.0, "young_modulus_GPa": 27.4, "poisson_ratio": 0.37, "elastically_stable": true, "elastic_constants_GPa": {"C11": 65.3, "C12": 29.3, "C13": 37.9, "C22": 49.0, "C23": 24.2, "C33": 36.1, "C44": 10.8, "C55": 14.7, "C66": 9.2}, "density_g_per_cm3": 6.71, "hydrostatic_bulk_modulus_GPa": 31.9, "bulk_modulus_bounds_GPa": [31.9, 37.0], "shear_modulus_bounds_GPa": [9.1, 10.9], "universal_anisotropy_index": 1.1, "bulk_over_shear_modulus": 3.44, "young_moduli_along_x_y_z_GPa": [25.0, 32.2, 12.7], "linear_compressibilities_along_x_y_z_per_TPa": [-3.55, 10.5, 24.4], "longitudinal_sound_speed_km_per_s": 2.67, "transverse_sound_speed_km_per_s": 1.22, "mean_sound_speed_km_per_s": 1.38, "debye_temperature_K": 147, "minimum_lattice_thermal_conductivity_W_per_m_K": 0.37}, "structure": {"origin_choice": 2, "cell": {"a": 8.278, "b": 9.642, "c": 5.433}, "sites": [["Ag", "2a", 0.25, 0.25, 0.2425], ["Ag", "8g", 0.0666, 0.5402, 0.2577], ["Bi", "2b", 0.25, 0.75, 0.8455], ["S", "4e", 0.25, 0.0418, 0.9114], ["S", "4f", 0.5192, 0.25, 0.4769]], "relaxed_in": "r²SCAN", "starting_structure": "a calculated one from the Alexandria database"}, "ground_state": {"method": "r²SCAN", "program": "dft", "energy_above_hull_meV_per_atom": 60, "magnetic_order": "none"}, "notes_on_the_results": {"notes": ["The remaining notes are on the crystal's structure and ground state.", "Another structure of this formula, one built by analogy in space group Cmc2_1, lies 42 meV per atom below the crystal."]}, "run_times": {"this_property": ["r²SCAN relaxation in a fixed cell for the elastic constants, 7 runs (20 atoms, 728 k-points): from 79 s (3 steps) to 4.5 min (7 steps) on 16 vCPUs, summing to 21 min.", "r²SCAN single point for the elastic constants (20 atoms, 728 k-points): 69 s on 16 vCPUs (Intel Xeon).", "Together these used 5.8 vCPU-hours."]}}